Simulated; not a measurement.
{"formula": "Cs3AcTa2O8", "space_group": "P-3m1", "property": "refractive index and optical absorption", "method": {"name": "r²SCAN by independent particles, moved to HSE06's gap, without excitons, local fields, phonons or spin–orbit coupling", "program": "dft", "known_error": "In our tests on 54 crystals with direct gaps over 1.2 eV, it missed the refractive index measured below the gap by 3% on average, while Abbe numbers were about a quarter too high, and absorption near the edge was often only half the measured."}, "notes": ["The onsets share the error of HSE06's gap. In our tests on 35 oxides of early transition metals to which it gave over 4 eV, HSE06's gap was always wider than the measured one, mostly an edge of absorption, by 1.0 eV on average.", "The remaining notes are on the crystal's structure and ground state.", "In a wide-gap oxide of Ti, V, Nb, Ta, Mo or W, the gap in r²SCAN is typically 0 to 15% below the measured edge of absorption, by our tests."], "values": {"refractive_index_at_long_wavelengths": 1.76, "electronic_permittivity": 3.1, "refractive_index_at_589_nm": 1.78, "refractive_index_at_589_nm_by_polarisation": {"across c": 1.77, "along c": 1.81}, "birefringence_at_long_wavelengths": 0.036, "birefringence_at_589_nm": 0.038, "abbe_number": 45, "onset_of_direct_absorption_at_1_per_μm_eV": 6.27, "onset_above_band_gap_eV": 0.47, "onset_of_direct_absorption_at_10_per_μm_eV": 6.8, "direct_absorption_at_589_nm_per_μm": 0, "efficiency_of_an_ideal_solar_cell_0.5_μm_thick_by_direct_absorption_percent": 0.0}, "structure": {"cell": {"a": 6.542, "c": 8.451}, "sites": [["Cs", "1a", 0, 0, 0], ["Cs", "2d", "1/3", "2/3", 0.2954], ["Ac", "1b", 0, 0, 0.5], ["Ta", "2d", "1/3", "2/3", 0.7508], ["O", "2d", "1/3", "2/3", 0.9642], ["O", "6i", 0.1777, 0.8223, 0.676]], "relaxed_in": "r²SCAN", "starting_structure": "a calculated one from the Alexandria database"}, "ground_state": {"method": "r²SCAN", "program": "dft", "energy_above_hull_meV_per_atom": 25, "magnetic_order": "none"}, "notes_on_the_results": {"notes": ["Every transition is moved up by 0.85 eV, which makes the least direct gap 5.84 eV, as in HSE06. The band gap in HSE06 is 5.79 eV, and without phonons nothing is absorbed between the two.", "The transition across r²SCAN's least direct gap, at Γ, is weak: its Kane energy 2|p|²/m is 0.18 eV, as a mean over polarisations (0.26 across c and 0.00 along c). That is summed over the 2 transitions within about 0.03 eV of the lowest. The first transition at that point whose mean Kane energy is 1 eV or more lies 0.42 eV higher.", "Direct absorption that is under 1 per μm, but can still matter in a thick piece, begins at the least direct gap of 5.84 eV.", "Up to 13 eV, the mean ε₂, smoothed by 0.1 eV, has peaks of 4.7 at 7.9 eV and 4.6 at 9.8 eV."]}, "run_times": {"this_property": ["HSE06 single point with band energies (14 atoms, 18 k-points, bands at 2 k-points): 19 s on 16 vCPUs (Intel Xeon).", "r²SCAN single point with independent-particle optics, 2 runs (14 atoms, 72 k-points): 15 s (1 k-point for the optics, 56 empty bands) and 12 min (81 empty bands, k·p interpolation between the k-points) on 4 vCPUs (AMD EPYC).", "Together these used 55 vCPU-minutes."]}}